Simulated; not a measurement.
{"formula": "C7H11LaN10O6", "space_group": "I2_12_12_1", "property": "Bader charges", "method": {"name": "r²SCAN+rVV10, with Bader's analysis of the density", "program": "our DFT code", "known_error": "In our tests on over 100 crystals, our DFT code's and VASP's mean charges of an element differed by 0.01 e in the median, and by about 0.3 e at most, in perchlorates, where our DFT code's match a calculation with all the electrons."}, "notes": ["Sites are numbered by element in the order of the structure's list, and are given only where an element's atoms differ by 0.05 e or more.", "A Bader charge is not an oxidation state: in a salt it's usually smaller, and in an alloy it also counts how the atoms share the space.", "Our own script averages the atoms' charges, and gives any maximum of the density on a bond between two like atoms of a non-metal or metalloid to those atoms.", "The remaining notes are on the crystal's structure and ground state.", "The gap in r²SCAN+rVV10 is typically 20 to 30% too narrow, by our tests."], "structure": {"cell": {"a": 8.958, "b": 12.958, "c": 12.53}, "sites": [["La", "4c", 0, 0.25, 0.2146], ["C", "4a", 0.1553, 0, 0.25], ["C", "4a", 0.3205, 0, 0.25], ["C", "4b", 0.25, 0.2274, 0], ["C", "4b", 0.25, 0.3393, 0], ["C", "4b", 0.25, 0.5444, 0], ["C", "8d", 0.1632, 0.4889, 0.0713], ["O", "4b", 0.25, 0.843, 0], ["O", "4c", 0, 0.25, 0.4173], ["O", "8d", 0.0899, 0.0832, 0.2715], ["O", "8d", 0.2339, 0.2798, 0.7238], ["N", "8d", 0.0447, 0.45, 0.7406], ["N", "8d", 0.0952, 0.0837, 0.7341], ["N", "8d", 0.1628, 0.1691, 0.0613], ["N", "8d", 0.1633, 0.3856, 0.0725], ["N", "8d", 0.1977, 0.0719, 0.0365], ["H", "4b", 0.25, 0.6279, 0], ["H", "8d", 0.0797, 0.2212, 0.4614], ["H", "8d", 0.0914, 0.473, 0.3712], ["H", "8d", 0.2427, 0.1107, 0.5605], ["H", "8d", 0.1702, 0.2179, 0.7258], ["H", "8d", 0.171, 0.3418, 0.7313]], "relaxed_in": "r²SCAN+rVV10", "starting_structure": "a measured one from the Crystallography Open Database"}, "values": {"mean_charges_e": {"La": 2.32, "C": 0.88, "O": -1.27, "N": -0.63, "H": 0.49}, "charges_of_unlike_sites_e": {"C1": 1.8, "C2": 1.04, "C3": 1.06, "C4": 1.18, "C5": 0.0, "C6": 0.55, "O1": -1.19, "O2": -1.28, "O3": -1.29, "O4": -1.29, "N1": -0.17, "N2": -0.74, "N3": -0.8, "N4": -1.3, "N5": -0.13, "H1": 0.11, "H2": 0.64, "H3": 0.14, "H4": 0.61, "H5": 0.63, "H6": 0.64}, "mean_basin_volumes_Å3": {"La": 17.9, "C": 8.1, "O": 17.2, "N": 13.6, "H": 3.0}}, "ground_state": {"method": "r²SCAN+rVV10", "program": "our DFT code", "energy_above_hull_meV_per_atom": 209, "magnetic_order": "none"}, "notes_on_the_results": {"notes": ["The basins leave out 4% of the cell, where the density is under 0.001 electrons per bohr³."]}, "run_times": {"this_property": ["Our DFT code, r²SCAN+rVV10 single point with Bader charges (70 atoms, 48 k-points): 60 s on 16 vCPUs (AMD EPYC)."]}}